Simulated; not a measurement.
{"formula": "CsKHgBr4", "space_group": "P2_1/m", "property": "effective masses", "method": {"name": "r²SCAN+rVV10 without spin–orbit coupling or phonons, as the bare bands' conductivity masses, averaged over each edge's carriers at 300 K", "program": "The DFT code and BoltzTraP2 26.3.1", "known_error": "In our tests against HSE06 with spin–orbit coupling, r²SCAN's mean masses were 8% off for the electrons of 12 semiconductors and 13% off for the holes of nine, which were mostly too light."}, "notes": ["A carrier's mass is the harmonic mean over directions.", "The distance to the next band is the least at one k-point, among the states within 0.1 eV of the edge.", "Spin–orbit coupling on its heavy atoms can change the masses markedly.", "The remaining notes are on the crystal's structure and ground state.", "The gap of a halide in r²SCAN+rVV10 is typically 25 to 35% too narrow, by our tests."], "structure": {"cell": {"a": 7.4, "b": 7.555, "c": 9.772, "beta": 108.86}, "sites": [["Cs", "2e", 0.2573, 0.25, 0.4411], ["K", "2e", 0.2719, 0.25, 0.9434], ["Hg", "2e", 0.7219, 0.25, 0.8185], ["Br", "2e", 0.9005, 0.25, 0.6263], ["Br", "2e", 0.9338, 0.25, 0.0892], ["Br", "4f", 0.4743, 0.5151, 0.7658]], "relaxed_in": "r²SCAN+rVV10", "starting_structure": "a calculated one from the Alexandria database"}, "values": {"electron_mass_mₑ": 0.58, "electron_masses_by_direction_mₑ": {"along b": 0.46, "at 7° from c": 0.62, "at 7° from the normal to the bc plane": 0.74}, "electron_density_of_states_mass_mₑ": 0.56, "effective_density_of_conduction_states_at_300_K_per_cm3": 1.1e+19, "conduction_bottom_at": "Γ", "distance_to_the_next_conduction_band_eV": 0.53, "hole_mass_mₑ": 1.2, "hole_masses_by_direction_mₑ": {"along b": 0.42, "at 8° from c": 22, "at 8° from the normal to the bc plane": 46}, "hole_density_of_states_mass_mₑ": 3.9, "effective_density_of_valence_states_at_300_K_per_cm3": 2e+20, "valence_top_at": "Γ", "distance_to_the_next_valence_band_eV": 0.01}, "ground_state": {"method": "r²SCAN+rVV10", "program": "dft", "energy_above_hull_meV_per_atom": 16, "magnetic_order": "none"}, "run_times": {"this_property": ["r²SCAN+rVV10 single point with band energies, 6 runs (14 atoms, 3×3×3 k-mesh): from 12 s (bands at 35 k-points) to 43 s (bands at 320 k-points) on 16 vCPUs, summing to 3.0 min.", "BoltzTraP2, band interpolation and Boltzmann transport (14 atoms, 6 bands, 726 irreducible k-points): 17 s on 4 vCPUs (AMD EPYC).", "Together these used 49 vCPU-minutes."]}}